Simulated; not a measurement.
{"formula": "Ba2MnScS5", "space_group": "Cmc2_1", "property": "altermagnetism and spin splitting", "method": {"name": "r²SCAN+rVV10", "program": "dft", "known_error": "Its classing of a given order agreed with a second analysis for all 137 antiferromagnets in our tests, so it is as sure as the calculated order and structure."}, "notes": ["The remaining notes are on the crystal's structure and ground state.", "Without a U, the gap in r²SCAN+rVV10 of a compound with moments on an open d shell can be several times too narrow.", "r²SCAN+rVV10 can choose the wrong magnetic order, or give one to a crystal that really has none."], "structure": {"cell": {"a": 4.081, "b": 17.463, "c": 12.451}, "sites": [["Ba", "4a", 0, 0.1255, 0], ["Ba", "4a", 0, 0.1276, 0.3622], ["Mn", "4a", 0, 0.4394, 0.2486], ["Sc", "4a", 0, 0.2004, 0.6684], ["S", "4a", 0, 0.0382, 0.6701], ["S", "4a", 0, 0.3085, 0.0388], ["S", "4a", 0, 0.3123, 0.3121], ["S", "4a", 0, 0.3396, 0.6799], ["S", "4a", 0, 0.4964, 0.4075]], "relaxed_in": "r²SCAN+rVV10", "starting_structure": "a calculated one from the Alexandria database"}, "values": {"is_altermagnet": false, "largest_spin_moment_within_a_sphere_μB": 3.41, "best_other_order_less_best_altermagnet_meV_per_magnetic_atom": -81}, "ground_state": {"method": "r²SCAN+rVV10", "program": "dft", "energy_above_hull_meV_per_atom": 63, "magnetic_order": "antiferromagnetic"}, "notes_on_the_results": {"notes": ["In the calculated order, spins are opposed in all of the Mn–Mn pairs at 4.08 Å. The real crystal's pattern can be another.", "It isn't an altermagnet, since a translation takes one spin's atoms to the other's, which makes the two spins' bands the same at every k-point. Of the orders that were searched, the best altermagnet lies 81 meV per Mn higher. That compares the best order of each sort on the structure and k-points of the search's rougher runs, and so leaves out what each gains by relaxing."]}}